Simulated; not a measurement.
{"formula": "CeRu4P12", "space_group": "Im-3", "property": "the gap in a hybrid made for molecules, with unscreened exchange at long range", "method": {"name": "a long-range corrected hybrid, starting from the crystal as relaxed in r²SCAN", "program": "dft", "settings": {"hybrid": "LC-wPBE"}, "run_in": "LC-ωPBE", "as_run": ["The DFT code calculated the crystal as relaxed in r²SCAN, with no atom moved and in its magnetic order, in LC-ωPBE, which has no exact exchange at short range and 100% at long range, on PBE."], "in_general": "CAM-B3LYP (Yanai et al., 2004) and LC-ωPBE (Vydrov and Scuseria, 2006) lack a crystal's screening. Spin–orbit coupling and zero-point motion are left out. Allowing for those, in our tests CAM-B3LYP's gaps were 1 to 3 eV too wide in semiconductors and main-group oxides, and LC-ωPBE's 4 to 5, reaching 5 and 7 with partly filled d shells. CAM-B3LYP was within about 1 eV in alkali halides and alkaline-earth fluorides. The DFT code gives the levels and the moments. Our own scripts find the band edges, taking levels between the k-mesh's points from a like hybrid of shorter range."}, "notes": ["The DFT code calculated the crystal as relaxed in r²SCAN, with no atom moved and in its magnetic order, in LC-ωPBE, which has no exact exchange at short range and 100% at long range, on PBE."], "structure": {"cell": {"a": 8.065}, "sites": [["Ce", "2a", 0, 0, 0], ["Ru", "8c", 0.25, 0.25, 0.25], ["P", "24g", 0, 0.1436, 0.3567]], "relaxed_in": "r²SCAN", "starting_structure": "a calculated one from the Materials Project"}, "values": {"band_gap_by_LC-ωPBE_in_eV": 3.42}, "notes_on_the_results": {"notes": ["Band gap (LC-ωPBE): 3.42 eV, indirect. The least direct gap is 3.54 eV. That is in the zone of the magnetic cell, which is twice as large as the crystal's primitive cell and folds its bands. r²SCAN's own gap is 0.41 eV, and its least direct gap is 0.51 eV.", "Moments in LC-ωPBE: Ce 0.93 (0.69 before) μB, with a net moment of 0.00 μB per formula unit."]}, "run_times": {"this_calculation": ["LC-ωPBE single point (34 atoms, 3×3×3 k-mesh, spin-polarised): 7.0 min on 16 vCPUs (AMD EPYC).", "The DFT code, double-range-separated hybrid single point with band energies (34 atoms, 3×3×3 k-mesh, bands at 4 k-points, spin-polarised): 6.6 min on 32 vCPUs (AMD EPYC).", "Together these used 5.4 vCPU-hours."]}}